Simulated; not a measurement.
{"formula": "CrO3", "space_group": "Ama2", "property": "lattice thermal conductivity", "of": {"temperature_K": 300}, "method": {"name": "the phonons' Boltzmann equation by relaxation times, with three-phonon and isotope scattering, and wave-like tunnelling between branches, on forces from r²SCAN+rVV10", "program": "The DFT code and phono3py 4.13, with our own scripts for the force constants", "known_error": "In our tests near 300 K, some in PBEsol, crystals that were too anharmonic for this method or had imaginary modes came out at 0.3 to 4 times the measured value."}, "notes": ["An element's sites are numbered in the order in which the structure lists them.", "Wavevectors q are in the reciprocal axes of the conventional cell.", "The remaining notes are on the crystal's structure and ground state.", "The gap in r²SCAN+rVV10 is typically 20 to 30% too narrow, by our tests."], "caution": "Some of these results are doubtful; see the notes after them.", "values": {"conductivity_W_per_m_K": null}, "structure": {"cell": {"a": 5.684, "b": 8.253, "c": 4.683}, "sites": [["Cr", "4b", 0.25, 0.1033, 0], ["O", "4a", 0, 0, 0.1158], ["O", "4b", 0.25, 0.1192, 0.6679], ["O", "4b", 0.25, 0.2778, 0.1313]], "relaxed_in": "r²SCAN+rVV10", "starting_structure": "a calculated one from the Materials Project"}, "ground_state": {"method": "r²SCAN+rVV10", "program": "dft", "energy_above_hull_meV_per_atom": 43, "magnetic_order": "none"}, "notes_on_the_results": {"notes": ["The conductivity isn't settled, since the fitted force constants give imaginary phonons, among them one of 15i cm⁻¹ at q = (0, 0, 2/11) (in the Brillouin zone of Ama2), moving the atoms mostly along b, with 52% of its kinetic energy on O (21% on O2 and 18% on O3) and 48% on Cr, so the crystal may be unstable at 0 K in this method, though the error from the fit or the k-points can be as large in a soft mode.", "With the imaginary modes simply left out, phono3py gives 2.2 W/(m K) at 300 K, as a mean over directions, with principal values from 0.86 to 4.7. That is by relaxation times and tunnelling, and without four-phonon scattering. It may be far off, and counts as no value. In our test in DFT, five real crystals with modes of up to 110i cm⁻¹ came out at 0.3 to 1.9 times their measured conductivities.", "A separate calculation of its harmonic spectrum, by frozen waves, found no imaginary mode at its own wavevectors."]}, "run_times": {"this_property": ["Drawing of randomly displaced supercells: 1 s on 4 vCPUs (Intel Xeon).", "r²SCAN+rVV10 single point, 24 runs (40 atoms): from 7 s to 20 s (both of those: 9 k-points) on 16 vCPUs, summing to 3.8 min.", "r²SCAN+rVV10 single point, 158 runs: from 8 s (24 atoms, 2×2×2 k-mesh) to 23 s (40 atoms, 2×2×2 k-mesh) on 4 vCPUs (AMD EPYC), summing to 41 min.", "r²SCAN DFPT permittivity and Born charges with their ground state (8 atoms, 144 k-points, further k-points of its own for the field's response): 9 s on 16 vCPUs (AMD EPYC).", "phono3py, harmonic phonons, after a fit of force constants to given forces (8 atoms, 1,386 q-points): 42 s on 16 vCPUs (Intel Xeon).", "phono3py, phonon Boltzmann transport by relaxation times with three-phonon scattering, after a fit of force constants to given forces (8 atoms, 1,386 q-points): 3.2 min on 16 vCPUs (Intel Xeon).", "Together these used 4.8 vCPU-hours."]}}